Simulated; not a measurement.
{"formula": "Mg4In3", "space_group": "I4/mmm", "property": "orbital make-up of the electronic states", "method": {"name": "r²SCAN, with Löwdin's projections of the states", "program": "our DFT code", "known_error": "In our tests on 61 crystals, our DFT code and VASP agreed within 0.05 eV on a centre and 1 point on a share nine times in ten, but another choice of orbitals often changes a share by 10 to 60% of itself, and typically moves a centre by 0.1 eV, or by 0.3 for an early metal's d and 0.7 for a metal's p."}, "notes": ["Our DFT code projects the states on free atoms' orbitals, made orthogonal by Löwdin's method, and our own script averages over energy, so counts and shares are approximate.", "A shell's centre is the mean energy of the middle 80% of its filled states, over all its element's atoms, and its marks are the means around their 10% and 90% points. Its count includes its share of the bonds, so a formally empty shell has one too.", "Energies are from the Fermi level, and states are counted down to −17 eV. A shell may have gaps between its marks, so its centre is a mean and needn't be a level. Weight in a distant band can pull a mark far out, and the centre too.", "Densities of states are of both spins, and are converged to about 5%, except beside narrow peaks and in dips. Those at the Fermi level are averaged over about 0.1 eV, so beside a steep edge they take in its tail.", "The rest of the states lies in shells that aren't named, such as most elements' outer s, or in no orbital, as between the atoms. Most metals' empty p shells aren't projected on, so their neighbours' counts and shares take in part of that weight.", "These states are calculated without spin–orbit coupling, which would split In 5p."], "structure": {"cell": {"a": 3.923, "c": 21.281}, "sites": [["Mg", "4e", 0, 0, 0.1448], ["Mg", "4e", 0, 0, 0.4293], ["In", "2a", 0, 0, 0], ["In", "4e", 0, 0, 0.288]], "relaxed_in": "r²SCAN", "starting_structure": "a calculated one from the Alexandria database"}, "values": {"filled_shells": {"In 5s": {"electrons_per_atom": 1.5, "centre_eV": -5.32, "lower_mark_eV": -8.2, "upper_mark_eV": -1.4}, "In 5p": {"electrons_per_atom": 2.8, "centre_eV": -2.86, "lower_mark_eV": -6.5, "upper_mark_eV": -0.6}}, "states_at_the_fermi_level_per_eV_per_atom": 0.36, "mean_states_per_eV_per_atom_in_ranges_from_the_fermi_level": {"−1.5 to 0 eV": 0.36, "−0.3 to 0 eV": 0.36, "0 to 0.3 eV": 0.38, "0 to 1.5 eV": 0.44}, "shares_at_the_fermi_level_percent": {"In 5p": 49, "In 5s": 14, "the rest": 37}, "states_at_the_fermi_level_per_eV_per_atom_of_its_element": {"In 5s": 0.12, "In 5p": 0.4}}, "ground_state": {"method": "r²SCAN", "program": "our DFT code", "energy_above_hull_meV_per_atom": 64, "magnetic_order": "none"}, "notes_on_the_results": {"notes": ["Within 1.5 eV of the Fermi level the density of states, per eV and atom and averaged over about 0.1 eV, is highest (0.48) at +0.95 eV. Within 1.5 eV of the Fermi level it is lowest (0.31) at −1.20 eV.", "The remaining notes are on the crystal's structure and ground state.", "Another structure of this formula, one from Alexandria in space group Immm, lies 55 meV per atom below the crystal."]}, "run_times": {"this_property": ["Our DFT code, r²SCAN single point with density of states (7 atoms, 9×9×9 k-mesh, 17×17×17 k-mesh for the density of states): 27 s on 16 vCPUs (Intel Xeon)."]}}